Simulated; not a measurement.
{"material": "amorphous Al₅₁B₃₂Zr₁₇ oxide", "family": "silicate glasses and oxynitrides", "design": {"base": "Al", "second": "Zr", "second_percent": 17, "third": "B", "third_percent": 32, "fourth": null, "fourth_percent": 0, "nitrogen": 0}, "nominal_atomic_percent": {"Al": 19.73, "B": 12.38, "O": 61.32, "Zr": 6.58}, "method": "One cell of this glass, which learned potentials quenched from the melt and DFT then relaxed. One cell's values scatter about the glass's. Springs kept the hot anions from pairing. So fast a quench leaves more disorder than a real glass has, and the composition may really crystallise or unmix. VASP then calculated the cells in r²SCAN+rVV10 at one k-point, without spin. A cell counts as relaxed if no force is over 0.15 eV/Å. A learned potential proposes how the ions follow a strain or a field, and directions in which it slides are pinned. That can leave one cell's modulus a fifth too high. The moduli are Voigt's averages, an upper bound. Neighbours are counted within 1.32 times the cation's usual distance to its three nearest anions, and their means are over the cations. The mean bond length averages each kind of bond's median. The formation energy is from the elements' crystals and molecules, whose runs had their own cutoff and k-meshes, with no correction. The electrons' responses are plain r²SCAN's. The spectrum is of independent electrons on a finer mesh, with the empty bands raised by HSE06's shift. Tauc's line is fitted where α is 30,000 to 200,000 per cm, and no gap is given where it ends well below the cells' lowest transitions. The index is at 633 nm, from ε∞ in a finite field, with that spectrum's dispersion.", "check_against_measurements": {"summary": "Against measurements on dense films and bulk glasses of oxides and oxynitrides, this method's mean error, and its root-mean-square error in a change, were: density 1% low and 5% (45 cases); Young's modulus 18% low and 21% (29 cases); index 1% high and 3% (34 cases); dielectric constant κ 3% low and 37% (76 cases); Tauc gap 13% low and 23% (31 cases, and 1 with no value). Over amorphous materials of all sorts, they were 1% high and 2% for 50 bond lengths, and 1% high and 13% for 53 coordination numbers. No formation energy or thermal conductivity was compared.", "properties": {"density": {"bar": "met", "least_change_taken_as_resolved": "12%"}, "Young's modulus": {"bar": "missed, with an error in a change of 21% (23% among films), against a bar of 11% and 64% for predicting no change", "least_change_taken_as_resolved": "26%"}, "refractive index": {"bar": "missed, with an error in a change of 4.1% among films, against a bar of 3.5% and 19% for predicting no change", "least_change_taken_as_resolved": "7%"}, "dielectric constant κ": {"bar": "missed, with an error in a change of 37% (45% among films), against a bar of 15% and 90% for predicting no change", "least_change_taken_as_resolved": "45%"}, "Tauc gap": {"bar": "missed, with an error in a change of 23%, against a bar of 9% and 39% for predicting no change", "least_change_taken_as_resolved": "26%"}, "mean bond length": {"bar": "missed, with an error in a change of 2.7% among films, against a bar of 2% and 22% for predicting no change", "least_change_taken_as_resolved": "4%"}, "mean coordination number": {"bar": "missed, with an error in a change of 13% (15% among films), against a bar of 10% and 69% for predicting no change", "least_change_taken_as_resolved": "17%"}}}, "atoms_in_the_cell": {"Al": 20, "B": 12, "O": 62, "Zr": 7}, "density_g_per_cm3": 3.35, "youngs_modulus_gpa": 116.644, "mean_coordination": 4.487, "mean_bond_length_angstrom": 1.81, "formation_energy_ev_per_atom": -3.082, "static_dielectric_constant": 8.484, "refractive_index": 1.729, "tauc_gap_ev": 5.769, "bulk_modulus_gpa": 94.838, "shear_modulus_gpa": 45.036, "electronic_dielectric_constant": 2.935, "hse06_gap_between_levels_at_gamma_ev": 5.744, "failures": [], "structure_from_the_learned_potential": {"cubic_cell_side_angstrom": 10.457, "positions_angstrom": {"Al": [[3.237, 9.943, 8.383], [2.027, 5.356, 9.479], [8.749, 0.782, 4.354], [6.869, 6.087, 6.926], [6.318, 9.318, 6.527], [2.011, 5.937, 5.481], [0.865, 0.719, 6.114], [1.728, 0.801, 0.444], [5.538, 1.366, 4.256], [6.775, 6.762, 4.273], [9.372, 2.001, 1.384], [6.808, 8.138, 1.433], [5.798, 3.389, 8.332], [0.413, 3.218, 5.145], [4.362, 7.545, 3.132], [9.64, 6.546, 8.372], [1.292, 6.003, 2.097], [4.014, 1.98, 9.821], [1.65, 9.233, 3.455], [9.755, 7.692, 2.734]], "B": [[7.597, 6.469, 9.71], [3.53, 0.76, 2.079], [1.748, 7.426, 7.745], [8.835, 10.139, 1.594], [7.272, 1.142, 7.851], [8.248, 2.89, 9.312], [9.083, 8.684, 4.656], [1.362, 3.425, 0.872], [9.574, 5.031, 5.992], [4.069, 5.241, 7.509], [5.399, 3.881, 0.912], [5.223, 9.97, 10.228]], "O": [[4.006, 9.304, 9.955], [4.143, 1.545, 5.351], [2.143, 5.988, 3.716], [7.433, 3.842, 8.853], [6.932, 5.26, 5.343], [7.296, 1.719, 4.22], [9.126, 3.952, 5.275], [4.499, 0.626, 2.963], [2.161, 8.392, 8.603], [8.55, 7.489, 4.214], [10.167, 1.572, 4.904], [4.046, 2.81, 8.145], [2.159, 3.396, 4.564], [3.235, 8.546, 4.036], [10.374, 10.427, 7.33], [5.129, 3.401, 10.102], [9.382, 8.196, 8.673], [8.432, 9.717, 5.183], [9.948, 6.059, 2.112], [1.579, 4.22, 1.94], [7.381, 10.239, 7.673], [3.287, 4.926, 6.367], [9.226, 0.497, 2.636], [0.48, 5.119, 5.79], [5.436, 4.975, 7.46], [2.421, 10.274, 1.944], [5.74, 10.159, 5.071], [10.362, 8.784, 4.096], [8.942, 3.308, 2.531], [1.767, 0.02, 4.696], [7.087, 6.637, 0.527], [6.215, 9.371, 0.444], [2.009, 7.425, 6.424], [4.349, 4.436, 1.575], [8.335, 1.628, 8.689], [8.907, 5.803, 6.914], [8.59, 8.768, 1.747], [2.619, 0.927, 9.391], [3.751, 7.609, 1.534], [7.469, 5.599, 2.949], [1.041, 2.497, 6.69], [3.355, 1.75, 1.134], [8.976, 3.109, 0.001], [6.375, 1.984, 7.348], [2.549, 0.412, 6.961], [8.877, 5.844, 9.805], [6.639, 3.734, 1.435], [1.705, 6.398, 0.366], [0.718, 2.138, 1.079], [3.498, 5.678, 8.635], [5.316, 3.242, 3.948], [8.764, 0.428, 0.471], [0.718, 9.882, 10.395], [6.52, 7.61, 6.011], [7.05, 6.773, 8.554], [5.315, 0.776, 9.759], [6.111, 7.961, 3.02], [1.668, 3.747, 10.041], [4.583, 9.365, 7.243], [0.961, 6.309, 8.294], [4.77, 6.049, 3.975], [1.072, 8.015, 2.184]], "Zr": [[7.318, 3.836, 3.964], [9.531, 10.06, 8.965], [2.352, 8.341, 0.425], [3.705, 9.983, 5.456], [3.005, 2.644, 6.474], [8.367, 4.888, 1.265], [3.706, 4.402, 3.421]]}}, "structure_relaxed_by_dft": {"cubic_cell_side_angstrom": 10.447, "positions_angstrom": {"Al": [[3.231, 9.93, 8.375], [2.023, 5.357, 9.461], [8.743, 0.774, 4.353], [6.856, 6.08, 6.925], [6.303, 9.301, 6.525], [2.008, 5.956, 5.465], [0.863, 0.716, 6.109], [1.727, 0.792, 0.45], [5.538, 1.357, 4.254], [6.761, 6.745, 4.274], [9.366, 1.997, 1.388], [6.796, 8.136, 1.438], [5.786, 3.393, 8.324], [0.414, 3.21, 5.126], [4.363, 7.54, 3.13], [9.625, 6.544, 8.372], [1.291, 5.993, 2.091], [4.001, 1.989, 9.803], [1.648, 9.224, 3.453], [9.748, 7.678, 2.738]], "B": [[7.582, 6.464, 9.709], [3.533, 0.762, 2.077], [1.737, 7.429, 7.736], [8.824, 10.123, 1.598], [7.263, 1.147, 7.837], [8.248, 2.895, 9.303], [9.088, 8.656, 4.67], [1.356, 3.419, 0.864], [9.57, 5.03, 5.988], [4.059, 5.244, 7.483], [5.395, 3.881, 0.91], [5.229, 9.967, 10.207]], "O": [[4.014, 9.29, 9.941], [4.141, 1.54, 5.348], [2.149, 5.988, 3.702], [7.422, 3.846, 8.853], [6.93, 5.248, 5.351], [7.291, 1.707, 4.208], [9.12, 3.936, 5.286], [4.508, 0.627, 2.954], [2.153, 8.389, 8.602], [8.543, 7.468, 4.212], [10.159, 1.568, 4.899], [4.035, 2.815, 8.128], [2.155, 3.376, 4.541], [3.232, 8.537, 4.03], [10.366, 10.398, 7.318], [5.118, 3.404, 10.087], [9.363, 8.192, 8.686], [8.439, 9.701, 5.183], [9.937, 6.048, 2.112], [1.561, 4.211, 1.936], [7.358, 10.229, 7.666], [3.281, 4.937, 6.332], [9.225, 0.49, 2.641], [0.485, 5.119, 5.759], [5.425, 4.971, 7.443], [2.421, 10.258, 1.942], [5.733, 10.142, 5.069], [10.38, 8.737, 4.119], [8.944, 3.302, 2.539], [1.767, 0.031, 4.685], [7.079, 6.636, 0.541], [6.221, 9.371, 0.444], [1.993, 7.438, 6.412], [4.344, 4.44, 1.58], [8.34, 1.633, 8.67], [8.903, 5.804, 6.91], [8.579, 8.752, 1.75], [2.615, 0.916, 9.384], [3.762, 7.591, 1.53], [7.451, 5.585, 2.955], [1.04, 2.498, 6.682], [3.349, 1.751, 1.128], [8.981, 3.109, 0.004], [6.376, 2.001, 7.326], [2.536, 0.41, 6.955], [8.869, 5.837, 9.803], [6.637, 3.722, 1.43], [1.706, 6.389, 0.366], [0.714, 2.131, 1.065], [3.48, 5.688, 8.604], [5.313, 3.241, 3.962], [8.743, 0.434, 0.478], [0.708, 9.872, 10.396], [6.513, 7.599, 6.006], [7.028, 6.761, 8.552], [5.31, 0.787, 9.733], [6.109, 7.961, 3.026], [1.674, 3.745, 10.021], [4.576, 9.357, 7.24], [0.951, 6.308, 8.283], [4.781, 6.051, 3.981], [1.069, 8.011, 2.178]], "Zr": [[7.318, 3.828, 3.978], [9.521, 10.06, 8.964], [2.36, 8.333, 0.424], [3.695, 9.972, 5.455], [3.0, 2.656, 6.451], [8.363, 4.881, 1.271], [3.707, 4.397, 3.428]]}}, "run_times": ["melt and quench on the learned potential PET-MAD-S 1.6 (with VASP's single points, to correct its pressure), 6 runs (98 to 101 atoms): 5,111 to 5,796 s each on 4 vCPUs (AMD EPYC).", "r²SCAN+rVV10 relaxation in VASP, 6 runs (98 to 101 atoms): 185 to 480 s each on 16 vCPUs (AMD EPYC, Intel Xeon).", "r²SCAN response to a field in VASP, 4 runs (98 to 101 atoms): 895 to 1,397 s each on 16 vCPUs (AMD EPYC).", "r²SCAN+rVV10 force constants in VASP, 4 runs (98 to 101 atoms): 408 to 605 s each on 16 vCPUs (AMD EPYC).", "r²SCAN+rVV10 elastic constants in VASP, 6 runs (98 to 101 atoms): 699 to 1,304 s each on 16 vCPUs (AMD EPYC).", "HSE06 levels in VASP, 4 runs (98 to 101 atoms): 100 to 152 s each on 16 vCPUs (AMD EPYC, Intel Xeon).", "r²SCAN optical spectrum in VASP, 4 runs (98 to 101 atoms): 327 to 474 s each on 16 vCPUs (AMD EPYC, Intel Xeon)."]}